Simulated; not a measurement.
{"formula": "ErAgP2Se6", "space_group": "P-31c", "property": "infrared spectrum", "method": {"name": "r²SCAN+rVV10, from the harmonic vibrations at Γ and the Born charges, with the response to a field in r²SCAN", "program": "our DFT code", "known_error": "In our tests of r²SCAN on 200 measured infrared and Raman lines of 41 crystals, half of the frequencies were within 1.6% and nine in ten within 7%, soft ones worst, but no intensity was compared with a measurement; none of those tests used our PAW files with 4f in the core."}, "notes": ["By symmetry, the optical modes are 4A1g + 10Eg, seen in Raman spectra alone; 5A2u + 9Eu, seen in infrared spectra alone; and 4A1u + 6A2g, seen in neither.", "Only a few kinds of bond are examined in naming a mode's motion, so it may also stretch others.", "The lines are at their harmonic, transverse frequencies. Stability away from Γ wasn't calculated. Intensities are areas, averaged over directions and for a mole of the formula as it's written. A relative one has the largest as 100, and is null where symmetry forbids the line. Brackets give the direction of the field that is absorbed. Only the main shares of the kinetic energy are given.", "The remaining notes are on the crystal's structure and ground state.", "Er is calculated as trivalent, with its 4f electrons held in the core, so their moment and levels are left out. Its PAW file is pslibrary's, regenerated with an added f projector that was set by agreement with VASP.", "r²SCAN+rVV10 puts Cu's and Ag's filled d levels too high, so such a compound's gap is typically 0.6 to 1.1 eV too narrow, and can close."], "values": {"infrared_active_lines": 14, "strongest_line_cm-1": 435, "its_intensity_km_per_mol": 1215, "total_intensity_km_per_mol": 1792, "highest_polar_longitudinal_frequency_cm-1": 454, "lines": [{"frequency_cm-1": 20, "symmetry": "A2u (∥ c)", "relative_intensity": 0, "raman_active": false, "kinetic_energy": "Ag 51%, Se 32%, Er 16%"}, {"frequency_cm-1": 22, "symmetry": "A2g", "relative_intensity": null, "raman_active": false, "kinetic_energy": "Ag 67%, Se 30%"}, {"frequency_cm-1": 22, "symmetry": "Eg", "relative_intensity": null, "raman_active": true, "kinetic_energy": "Ag 43%, Se 40%"}, {"frequency_cm-1": 31, "symmetry": "Eu (⊥ c)", "relative_intensity": 2, "raman_active": false, "kinetic_energy": "Ag 80%", "motion": "stretches Ag–Se"}, {"frequency_cm-1": 33, "symmetry": "Eg", "relative_intensity": null, "raman_active": true, "kinetic_energy": "Ag 51%, Se 27%, Er 18%"}, {"frequency_cm-1": 40, "symmetry": "A2g", "relative_intensity": null, "raman_active": false, "kinetic_energy": "Se 54%, Er 39%"}, {"frequency_cm-1": 68, "symmetry": "Eu (⊥ c)", "relative_intensity": 2, "raman_active": false, "kinetic_energy": "Se 85%"}, {"frequency_cm-1": 71, "symmetry": "Eg", "relative_intensity": null, "raman_active": true, "kinetic_energy": "Se 86%"}, {"frequency_cm-1": 75, "symmetry": "A2u (∥ c)", "relative_intensity": 0, "raman_active": false, "kinetic_energy": "Se 53%, Ag 34%", "motion": "stretches Ag–Se"}, {"frequency_cm-1": 81, "symmetry": "A2g", "relative_intensity": null, "raman_active": false, "kinetic_energy": "Se 60%, Ag 31%", "motion": "stretches Ag–Se"}, {"frequency_cm-1": 94, "symmetry": "Eu (⊥ c)", "relative_intensity": 6, "raman_active": false, "kinetic_energy": "Se 68%, Er 26%"}, {"frequency_cm-1": 96, "symmetry": "Eg", "relative_intensity": null, "raman_active": true, "kinetic_energy": "Se 65%, Er 29%"}, {"frequency_cm-1": 100, "symmetry": "A1u", "relative_intensity": null, "raman_active": false, "kinetic_energy": "Se 100%", "motion": "bends P₂Se₆ groups"}, {"frequency_cm-1": 100, "symmetry": "A1g", "relative_intensity": null, "raman_active": true, "kinetic_energy": "Se 100%", "motion": "bends P₂Se₆ groups"}, {"frequency_cm-1": 117, "symmetry": "Eu (⊥ c)", "relative_intensity": 6, "raman_active": false, "kinetic_energy": "Se 94%", "motion": "bends P₂Se₆ groups"}, {"frequency_cm-1": 117, "symmetry": "Eg", "relative_intensity": null, "raman_active": true, "kinetic_energy": "Se 93%", "motion": "bends P₂Se₆ groups"}, {"frequency_cm-1": 125, "symmetry": "A2g", "relative_intensity": null, "raman_active": false, "kinetic_energy": "Se 44%, Er 31%, P 25%"}, {"frequency_cm-1": 126, "symmetry": "A2u (∥ c)", "relative_intensity": 0, "raman_active": false, "kinetic_energy": "Se 43%, Er 35%, P 21%"}, {"frequency_cm-1": 136, "symmetry": "Eu (⊥ c)", "relative_intensity": 5, "raman_active": false, "kinetic_energy": "Se 79%", "motion": "bends P₂Se₆ groups"}, {"frequency_cm-1": 137, "symmetry": "Eg", "relative_intensity": null, "raman_active": true, "kinetic_energy": "Se 83%", "motion": "bends P₂Se₆ groups"}, {"frequency_cm-1": 148, "symmetry": "A1u", "relative_intensity": null, "raman_active": false, "kinetic_energy": "Se 98%", "motion": "bends P₂Se₆ groups"}, {"frequency_cm-1": 154, "symmetry": "A1g", "relative_intensity": null, "raman_active": true, "kinetic_energy": "Se 98%", "motion": "bends P₂Se₆ groups"}, {"frequency_cm-1": 157, "symmetry": "Eu (⊥ c)", "relative_intensity": 3, "raman_active": false, "kinetic_energy": "Se 93%", "motion": "bends P₂Se₆ groups"}, {"frequency_cm-1": 161, "symmetry": "Eg", "relative_intensity": null, "raman_active": true, "kinetic_energy": "Se 96%", "motion": "bends P₂Se₆ groups"}, {"frequency_cm-1": 169, "symmetry": "Eu (⊥ c)", "relative_intensity": 17, "raman_active": false, "kinetic_energy": "Se 78%, Er 19%", "motion": "bends P₂Se₆ groups"}, {"frequency_cm-1": 171, "symmetry": "Eg", "relative_intensity": null, "raman_active": true, "kinetic_energy": "Se 77%, Er 21%", "motion": "bends P₂Se₆ groups"}, {"frequency_cm-1": 203, "symmetry": "A2u (∥ c)", "relative_intensity": 2, "raman_active": false, "kinetic_energy": "Se 74%, Er 21%", "motion": "bends P₂Se₆ groups"}, {"frequency_cm-1": 205, "symmetry": "A2g", "relative_intensity": null, "raman_active": false, "kinetic_energy": "Se 74%, Er 22%", "motion": "stretches Er–Se"}, {"frequency_cm-1": 219, "symmetry": "A1g", "relative_intensity": null, "raman_active": true, "kinetic_energy": "Se 96%", "motion": "stretches P–P"}, {"frequency_cm-1": 221, "symmetry": "A1u", "relative_intensity": null, "raman_active": false, "kinetic_energy": "Se 97%", "motion": "stretches P–P"}, {"frequency_cm-1": 308, "symmetry": "A2u (∥ c)", "relative_intensity": 3, "raman_active": false, "kinetic_energy": "P 60%, Se 38%", "motion": "stretches P–Se symmetrically"}, {"frequency_cm-1": 309, "symmetry": "A2g", "relative_intensity": null, "raman_active": false, "kinetic_energy": "P 60%, Se 38%", "motion": "stretches P–Se symmetrically"}, {"frequency_cm-1": 435, "symmetry": "Eu (⊥ c)", "relative_intensity": 100, "raman_active": false, "kinetic_energy": "P 81%, Se 19%", "motion": "stretches P–Se antisymmetrically"}, {"frequency_cm-1": 436, "symmetry": "Eg", "relative_intensity": null, "raman_active": true, "kinetic_energy": "P 81%, Se 19%", "motion": "stretches P–Se antisymmetrically"}, {"frequency_cm-1": 445, "symmetry": "Eu (⊥ c)", "relative_intensity": 0, "raman_active": false, "kinetic_energy": "P 85%", "motion": "stretches P–Se antisymmetrically"}, {"frequency_cm-1": 445, "symmetry": "Eg", "relative_intensity": null, "raman_active": true, "kinetic_energy": "P 85%, Se 15%", "motion": "stretches P–Se antisymmetrically"}, {"frequency_cm-1": 470, "symmetry": "A1g", "relative_intensity": null, "raman_active": true, "kinetic_energy": "P 95%", "motion": "stretches P–Se symmetrically"}, {"frequency_cm-1": 473, "symmetry": "A1u", "relative_intensity": null, "raman_active": false, "kinetic_energy": "P 95%", "motion": "stretches P–Se symmetrically"}]}, "structure": {"cell": {"a": 6.567, "c": 13.478}, "sites": [["Ag", "2c", "1/3", "2/3", 0.25], ["Er", "2a", 0, 0, 0.25], ["P", "4f", "1/3", "2/3", 0.6663], ["Se", "12i", 0.0199, 0.3438, 0.6175]], "relaxed_in": "r²SCAN+rVV10", "starting_structure": "a calculated one from the Materials Project"}, "ground_state": {"method": "r²SCAN+rVV10", "program": "our DFT code", "energy_above_hull_meV_per_atom": 0, "magnetic_order_without_4f_moments": "none"}, "notes_on_the_results": {"notes": ["The Born charges, as means over directions and each element's atoms, are 1.34 for Ag, 3.21 for Er, 1.98 for P and −1.42 for Se. A line's dipole needn't follow from the mean Born charges, since their principal values run from 0.91 to 1.56 for Ag, from 1.90 to 3.87 for Er, from 0.46 to 2.75 for P and from −2.37 to −0.60 for Se."]}, "run_times": {"this_property": ["Our DFT code, r²SCAN+rVV10 finite-difference Γ-point phonons with their ground state (20 atoms, 32 k-points): 10 min on 16 vCPUs (Intel Xeon).", "Our DFT code, r²SCAN DFPT permittivity and Born charges with their ground state (20 atoms, 32 k-points, 256-point k-mesh for the field's response in a reduced basis): 11 min on 16 vCPUs (Intel Xeon).", "Together these used 5.6 vCPU-hours."]}}